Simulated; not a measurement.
{"formula": "Hf4Rh5In", "space_group": "P4/mmm", "property": "plasma frequency and Fermi velocity", "method": {"name": "r²SCAN", "program": "The DFT code and BoltzTraP2 26.3.1", "known_error": "In our tests on 28 metals, its plasma frequencies missed the measured ones by 13% in the median and were mostly too high, most of all in the magnets Fe and FeSn, at 1.7 and 2.6 times the measured."}, "notes": ["BoltzTraP2 interpolated the bands from 795 irreducible k-points. The sums over the Fermi surface are at 300 K, without spin–orbit coupling. The plasma frequency is Drude's, unscreened. All electrons are taken to have one mean free path λ, which isn't calculated. Correlations that make electrons heavier are left out."], "structure": {"cell": {"a": 3.319, "c": 15.534}, "sites": [["Hf", "2g", 0, 0, 0.1003], ["Hf", "2g", 0, 0, 0.3034], ["Rh", "1c", 0.5, 0.5, 0], ["Rh", "2h", 0.5, 0.5, 0.2006], ["Rh", "2h", 0.5, 0.5, 0.3965], ["In", "1b", 0, 0, 0.5]], "relaxed_in": "r²SCAN", "starting_structure": "a calculated one from the Alexandria database"}, "values": {"plasma_frequency_eV": 4.88, "rms_fermi_velocity_1e5_m_per_s": 4.93, "resistivity_times_mean_free_path_1e-16_ohm_m2": 10.5, "lowest_plasma_frequency_eV": 1.96, "highest_plasma_frequency_eV": 5.82, "resistivity_times_mean_free_path_along_best_axis_1e-16_ohm_m2": 7.51, "resistivity_times_mean_free_path_along_worst_axis_1e-16_ohm_m2": 53.7}, "ground_state": {"method": "r²SCAN", "program": "dft", "energy_above_hull_meV_per_atom": 65, "magnetic_order": "none"}, "notes_on_the_results": {"notes": ["The plasma frequency is 5.82 eV in the ab plane and 1.96 along c, with a root mean square of 4.88. On their own k-mesh, these sums have 0.64 states per eV and atom at the Fermi level.", "The resistivity times λ is 7.51 × 10⁻¹⁶ Ω m² in the ab plane and 53.7 along c, with a harmonic mean of 10.5."]}, "run_times": {"this_property": ["r²SCAN single point with band energies (10 atoms, 288 k-points, bands at 56 k-points): 23 s on 4 vCPUs (Intel Xeon).", "r²SCAN single point with band energies, 6 runs (10 atoms, 288 k-points): from 11 s (bands at 128 k-points) to 29 s (bands at 320 k-points) on 16 vCPUs (AMD EPYC), summing to 1.9 min.", "BoltzTraP2, band interpolation and Boltzmann transport, 4 runs (10 atoms, 7 bands): from 4 s (128 irreducible k-points) to 8 s (795 irreducible k-points) on 4 vCPUs (Intel Xeon), summing to 23 s.", "Together these used 33 vCPU-minutes."]}}